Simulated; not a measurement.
{"step": "SiCl3I* → SiCl2I* + Cl*", "face": "Ti₅Si₃(0001)", "about": "Part of a network of reactions for the thermal atomic layer deposition of Ti5Si3 on itself. The slab was cut from the crystal at rev-vdW-DF2's lattice (a = 7.444, c = 5.105 Å), and is 7.7 Å thick, with its lowest 53% of atoms held and Si and Ti outermost. In rev-vdW-DF2 it had the lowest surface energy of 13 endings of 3 low-index faces that aren't polar, each in its smallest cell, at chemical potentials midway between those of the film's equilibria with its two neighbouring solids. It's a magnet in rev-vdW-DF2, with up to 0.3 μB on an atom, and the learned potentials that proposed its structures take no spin. In rev-vdW-DF2's tests of this slab with Cl, CO and an adatom, a finer k-mesh than the energies' moved an energy of adsorption by up to 0.005 eV (0.2%), and more held layers by 0.08 eV (3.8%), where the percentages are of those energies' mean size. The moments lie in the slab's held underside, and the calculated crystal has none. They vary by a few μB a cell with the method and the k-mesh, at little cost in energy. r²SCAN+rVV10 would make the clean slab a stronger magnet, and 10 meV an atom lower than without spin, but that state isn't used.", "method": "Plane-wave PAW DFT in our DFT code. rev-vdW-DF2 made the structures and vibrations, from starts that learned potentials proposed, and r²SCAN+rVV10, optB88-vdW and RPBE are single points on those structures. optB88-vdW is close kin to rev-vdW-DF2, so their agreement shows little, and RPBE has no dispersion, so it binds large fragments too weakly. A star marks what is adsorbed. Each fragment is alone in its cell on a clean face, where a film that grows is crowded and rough. Energies are electronic, with no zero-point energy unless they say so. The slab is Ti54Si36, with its lowest 48 atoms held, in a cell of 1.44 nm² by 25 Å, with a dipole correction. Its k-mesh is 2×2 shifted for structures and 3×3 shifted for energies, which are extrapolated from a Gaussian smearing of 0.2 eV. Each energy had a search for lower electronic states. rev-vdW-DF2's also tested for a magnet, and the other methods have spin only where it found one. Wavenumbers are with the slab held still, so by the reduced mass the stretch of a bond to one of its atoms is too low, by up to about half where that atom is much the lighter. Reactants and products are each at their lowest found, and apart, from runs that aren't among those timed here. For a metal complex that any cycle doses, a whole silane, H2, O2, O3 and N2O, that is only among the forms in which it lands from the gas. Free molecules and solids were relaxed in rev-vdW-DF2 too, in cells and meshes of their own, and each method has one cutoff for them and the slab. Atoms count as bonded within 1.22 times the sum of their covalent radii plus 0.1 Å, and hollows of different stacking aren't told apart.", "search": "The learned potential PET-MAD began 18 scans and 40 guesses with the bonds half made, and refined the lowest, which it also tried at 24 other places. Another learned potential climbed from 32 copies of the lowest tops. DFT tried 2 of the lowest paths, and a lower one may exist. Moves between sites and conformers are taken to be faster than the step. One calculator jumped between all these structures, which is the likely cause of any warning on its trajectory's energy.", "known_errors": ["Against 15 barriers of small molecules on Ru, Rh, Ir and NiAl, derived from measurements (three are those of functionals that match molecular beams, one of them RPBE), the mean absolute error was 0.41 eV (46% of the mean size) in rev-vdW-DF2, 0.50 (55%) in r²SCAN+rVV10, 0.35 (39%) in optB88-vdW and 0.16 (18%) in RPBE. On average rev-vdW-DF2 put the 7 from the gas 0.56 eV (77%) too low, the 5 splittings on the surface 0.29 eV (31%) too low and the 3 recombinations 0.28 eV (22%) too high. In rev-vdW-DF2, 29 differences between them of over 0.2 eV (0.87 on average) were 58% off, and 86% had the right sign. So rev-vdW-DF2 missed our pass mark (0.2 eV and 25%, with differences under 50% off and 85% right in sign). RPBE met it. Trends between faces are barely tested. No measured case had a halogen, a precursor or a large ligand, or was on Mo or a silicide.", "A random 162 steps were searched again on PET-MAD alone, about three times as hard and from another seed. In rev-vdW-DF2 its top was over 0.1 eV lower (about 14% of a typical barrier) in 24, and that much higher in 11. Only 10 of the lower ones were converged saddles that lead to the products, and those were at most 0.5 eV lower.", "As a test of the program alone, VASP made r²SCAN+rVV10 single points on the same structures for 1099 steps of smaller fragments without spin. Its barriers differed from our DFT code's by a mean 0.004 eV (0.6% of their mean size), and by at most 0.03."], "outcome": "The top is a saddle that was converged on DFT's forces, with a negative curvature along its mode. DFT relaxations from its two sides gave the structures before and after it. Those could stop at 0.05 eV/Å, so either may be a shelf and no true minimum. The Cl–Si distance is already 2.95 Å in the minimum before this saddle, which is past what counts as a bond. ", "reaction_energy_eV": {"rev-vdW-DF2": -2.48, "r²SCAN+rVV10": -2.63, "optB88-vdW": -2.41, "RPBE": -2.23, "range": "0.40 eV, 16% of their mean size (0.22 eV without RPBE)", "signs": "agree"}, "in_rev-vdW-DF2": {"apart": {"SiCl3I*": "Cl to 1 Ti (×2); Si to 2 Ti; I to 1 Ti", "Cl*": "Cl to 3 Ti", "SiCl2I*": "Cl to 1 Ti (×2); Si to 3 Ti; I to 1 Ti"}, "along_the_path": {"before": {"eV_against_the_top_on_the_structures_mesh": -0.14, "parting_Cl1–Si2_Å": 2.95, "bonded": "Cl to 3 Ti; Si to 1 Si and 1 Ti; Cl to 1 Ti (×2)"}, "top": {"eV_against_the_top_on_the_structures_mesh": 0.0, "parting_Cl1–Si2_Å": 3.0, "bonded": "Cl to 3 Ti; Si to 1 Si and 1 Ti; Cl to 1 Ti (×2)"}, "after": {"eV_against_the_top_on_the_structures_mesh": -4.14, "parting_Cl1–Si2_Å": 4.34, "bonded": "Cl to 3 Ti (×2); Si to 3 Si and 3 Ti; Cl to 1 Ti; I to 3 Ti"}}, "at_the_top": {"bonds_to_the_slab_Å": {"Cl1–Ti(s)": [2.38, 2.5, 2.63], "Si2–Ti(s)": [2.61], "Si2–Si(s)": [2.62], "Cl3–Ti(s)": [2.53], "Cl4–Ti(s)": [2.39]}, "own_bonds_Å": {"Si2–Cl3": 2.22, "Si2–I5": 2.52}, "bader_charge_e": -1.49, "bader_charges_e": {"Cl1": -0.7, "Si2": 0.9, "Cl3": -0.7, "Cl4": -0.6, "I5": -0.38}, "work_function_eV": {"clean": 4.54, "with_it": 4.96}, "d_band_centre_of_the_bonded_atoms_when_clean_eV": 0.95, "moment_of_the_cell_μB": {"clean": 2.07, "with_it": 2.5}, "largest_move_of_a_slab_atom_Å": 0.4, "wavenumbers_cm-1": "121i 18 34 69 77 105 132 140 153 198 202 243 277 323 359", "structure_Å": "Cl1 0.00 0.00 1.55; Si2 -2.88 -0.72 2.01; Cl3 -4.42 -2.28 2.36; Cl4 -0.99 -2.82 2.38; I5 -2.73 0.11 4.38; Ti(s) -0.24 -2.24 0.19; Ti(s) -1.85 0.56 -0.02; Ti(s) 1.42 0.62 -0.25; Si(s) -2.71 -1.81 -0.36; Ti(s) -4.97 -3.04 0.01"}}, "notes": ["Past the top further bonds part, to give 3 Cl* + I* + Si*, so the path doesn't end at the equation's products, and any backward rate follows only from detailed balance.", "In rev-vdW-DF2, r²SCAN+rVV10, optB88-vdW, RPBE the top lies below the reactants or the products, so the barrier is at least the rise to the higher of those."], "doubts": ["Some of these results are doubtful; see the notes after them."], "notes_on_the_results": {"doubts": ["SiCl3I* has no spin in r²SCAN+rVV10, which would make the slab a stronger magnet. Its energy includes rev-vdW-DF2's change with spin less the clean slab's, of -0.02 eV.", "SiCl3I* had the program's warning on its electronic state: unconfirmed state.", "Cl* has no spin in r²SCAN+rVV10, which would make the slab a stronger magnet. Its energy includes rev-vdW-DF2's change with spin less the clean slab's, of -0.03 eV.", "Cl* had the program's warning on its electronic state: unconfirmed state.", "SiCl2I* has no spin in r²SCAN+rVV10, which would make the slab a stronger magnet. Its energy includes rev-vdW-DF2's change with spin less the clean slab's, of -0.01 eV.", "SiCl2I* had the program's warning on its electronic state: unconfirmed state.", "The top has no spin in r²SCAN+rVV10, which would make the slab a stronger magnet. Its energy includes rev-vdW-DF2's change with spin less the clean slab's, of -0.02 eV.", "The top had the program's warning on its electronic state: unconfirmed state.", "On PET-MAD the molecule broke as it landed in 77 of 112 tries, so it probably also has a faster way to split than this one."]}, "run_times": ["a search for a fragment's poses with the learned potential PET-MAD (95 atoms): 1,441 s on 16 vCPUs (AMD EPYC).", "a search for a step's saddles with the learned potential PET-MAD (95 atoms): 3,848 s on 16 vCPUs (Intel Xeon).", "rev-vdW-DF2 search for a saddle and its ends in our DFT code, with the learned potential PET-MAD choosing the steps, 4 runs (95 atoms): 1,068 to 4,694 s each on 16 vCPUs (AMD EPYC, Intel Xeon).", "rev-vdW-DF2 relaxation of a slab in our DFT code (90 atoms): 360 s on 16 vCPUs (AMD EPYC).", "rev-vdW-DF2 single point on a slab in our DFT code, with a search for lower electronic states, 5 runs (90 to 95 atoms): 38 to 9,352 s each on 16 vCPUs (AMD EPYC, Intel Xeon).", "r²SCAN+rVV10 single point on a slab in our DFT code, with a search for lower electronic states, 2 runs (90 to 95 atoms): 243 to 334 s each on 16 vCPUs (AMD EPYC, Intel Xeon).", "optB88-vdW single point on a slab in our DFT code, with a search for lower electronic states, 2 runs (90 to 95 atoms): 889 to 1,571 s each on 16 vCPUs (AMD EPYC, Intel Xeon).", "RPBE single point on a slab in our DFT code, with a search for lower electronic states, 2 runs (90 to 95 atoms): 1,113 to 1,175 s each on 16 vCPUs (AMD EPYC, Intel Xeon).", "searches for saddles and their ends with a learned potential, and not DFT (95 atoms): 25 s on one shared H100.", "rev-vdW-DF2 force constants of an adsorbate by finite differences in our DFT code (95 atoms): 1,831 s on 16 vCPUs (Intel Xeon)."]}